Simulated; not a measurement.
{"formula": "Ba2ZnHfS5", "space_group": "Cmc2_1", "property": "Seebeck coefficient against doping and temperature", "of": {"carriers": "holes"}, "method": {"name": "Boltzmann equation at a constant relaxation time, on HSE06's bands with spin–orbit coupling, as our own script fitted them to its levels and r²SCAN's", "program": "The DFT code and BoltzTraP2 26.3.1", "known_error": "In our only tests with gaps over 1 eV in r²SCAN, on three oxides and TiCoSb, whose gaps reach 2.2 eV, it fell short of all 14 measured coefficients, typically by a third. Our checks add no k-points between the lines that a note describes, so a value can occasionally be off by several times what they show, above all where many bands cross near an edge, as in a supercell."}, "notes": ["Each mass is that of one parabolic band with as many holes and the same conductivity or Seebeck coefficient.", "The values without an axis are for grains of all orientations side by side.", "While one sign of carrier conducts, the coefficient depends on how the relaxation time changes with energy, and not on its length. The second set of values has scattering in proportion to the density of states, which in doped crystals missed measurements by more, nearly always falling short, and sometimes had the wrong sign.", "The highest power factor is sought among the dopings of 10¹⁷ to 10²¹ per cm³ that give the coefficient the carriers' own sign, and leave the Fermi level within 0.5 eV of the gap.", "Doping only moves the Fermi level in the static crystal's bands, which is crude at 10²¹ per cm³. Phonon drag and polarons are left out, and whether the crystal can be so doped or so heated isn't calculated.", "The remaining notes are on the crystal's structure and ground state.", "The gap in r²SCAN+rVV10 is typically 20 to 30% too narrow, by our tests."], "values": {"net_doping_per_cm3": [1e+18, 1e+19, 1e+20, 1e+21], "seebeck_coefficient_microvolt_per_K": {"300 K": [537, 344, 180, 62], "600 K": [667, 469, 278, 120], "900 K": [733, 535, 339, 162]}, "seebeck_coefficient_with_scattering_by_density_of_states_microvolt_per_K": {"300 K": [430, 237, 86, 2], "600 K": [562, 365, 179, 47], "900 K": [638, 440, 248, 89]}, "seebeck_coefficient_by_axis_microvolt_per_K": {"a": {"300 K": [513, 321, 170, 83], "600 K": [676, 479, 293, 147], "900 K": [758, 560, 365, 190]}, "b": {"300 K": [552, 358, 185, 53], "600 K": [659, 461, 268, 94], "900 K": [708, 510, 313, 125]}, "c": {"300 K": [561, 366, 187, 42], "600 K": [661, 463, 269, null], "900 K": [716, 517, 321, null]}}, "conductivity_over_relaxation_time_1e18_per_ohm_m_s": {"300 K": [0.022, 0.21, 1.9, 12], "600 K": [0.015, 0.15, 1.4, 11], "900 K": [0.011, 0.11, 1.1, 9.2]}, "conductivity_over_relaxation_time_by_axis_1e18_per_ohm_m_s": {"a": {"300 K": [0.029, 0.28, 2.2, 15], "600 K": [0.018, 0.18, 1.7, 14], "900 K": [0.015, 0.15, 1.5, 14]}, "b": {"300 K": [0.016, 0.15, 1.4, 9.2], "600 K": [0.011, 0.11, 1.0, 7.3], "900 K": [0.0078, 0.078, 0.76, 5.7]}, "c": {"300 K": [0.021, 0.21, 2.0, 12], "600 K": [0.015, 0.15, 1.5, null], "900 K": [0.011, 0.11, 1.1, null]}}, "undoped_seebeck_coefficient_microvolt_per_K": {"900 K": -721}, "undoped_seebeck_coefficient_with_scattering_by_density_of_states_microvolt_per_K": {"900 K": -1031}, "undoped_seebeck_coefficient_by_axis_microvolt_per_K": {"a": {"900 K": -896}, "b": {"900 K": 457}, "c": {"900 K": -529}}, "undoped_conductivity_over_relaxation_time_1e18_per_ohm_m_s": {"900 K": 5.5e-05}, "undoped_conductivity_over_relaxation_time_by_axis_1e18_per_ohm_m_s": {"a": {"900 K": 0.00012}, "b": {"900 K": 1.1e-05}, "c": {"900 K": 3.8e-05}}, "undoped_carriers_of_each_sign_per_cm3": {"900 K": 910000000000000.0}, "fermi_level_below_the_valence_band_top_eV": {"300 K": [-0.09, -0.03, 0.04, 0.17], "600 K": [-0.26, -0.14, -0.02, 0.14], "900 K": [-0.46, -0.29, -0.1, 0.11]}, "conductivity_mass_in_electron_masses": {"300 K": [1.3, 1.3, 1.5, 2.3], "600 K": [1.9, 1.9, 2.0, 2.7], "900 K": [2.5, 2.5, 2.5, 3.1]}, "seebeck_mass_in_electron_masses": {"300 K": [1.4, 1.4, 1.7, 2.1], "600 K": [1.9, 1.9, 2.0, 2.2], "900 K": [2.1, 2.1, 2.2, 2.3]}, "highest_power_factor_over_relaxation_time_1e10_W_per_m_K2_s": {"300 K": 6.8, "600 K": 16, "900 K": 24}, "doping_at_that_power_factor_per_cm3": {"300 K": 2e+20, "600 K": 6e+20, "900 K": 1e+21}, "seebeck_coefficient_at_that_power_factor_microvolt_per_K": {"300 K": 130, "600 K": 154, "900 K": 164}, "gap_of_these_bands_eV": 1.9}, "structure": {"cell": {"a": 3.94, "b": 17.849, "c": 12.592}, "sites": [["Ba", "4a", 0, 0.1128, 0], ["Ba", "4a", 0, 0.1273, 0.3781], ["Zn", "4a", 0, 0.443, 0.2429], ["Hf", "4a", 0, 0.2086, 0.6736], ["S", "4a", 0, 0.0627, 0.6437], ["S", "4a", 0, 0.2881, 0.0408], ["S", "4a", 0, 0.3063, 0.3105], ["S", "4a", 0, 0.3457, 0.6857], ["S", "4a", 0, 0.499, 0.4028]], "relaxed_in": "r²SCAN+rVV10", "starting_structure": "a calculated one from the Alexandria database"}, "ground_state": {"method": "r²SCAN+rVV10", "program": "dft", "energy_above_hull_meV_per_atom": 33, "magnetic_order": "none"}, "notes_on_the_results": {"notes": ["The bands are r²SCAN's, corrected by a fit to HSE06's own levels at 36 k-points. Near the edges the fit misses a point that is left out of it by about 5 meV, on average.", "The bands have a gap of 1.90 eV, against a gap of 1.34 eV in r²SCAN with spin–orbit coupling.", "The sums count the calculated bands' states within 1.2 eV of the band edges, with BoltzTraP2's limit on the Fermi function's argument (fd._FD_XMAX) set to 60. For the second set, our script finds the mean squared velocity at each energy in bins of 0.005 meV, on up to eight randomly shifted k-meshes.", "BoltzTraP2 interpolated the bands from 280 k-points that symmetry leaves distinct, and misses further points near the edges by about 3 meV. The crystal's lattice planes lie up to 12.6 Å apart, so each k-point near a band edge was put on a line of 12 across the zone, at right angles to those planes. As a check, the sums were repeated with lines of half as many, and with a Fourier series that is smoother from one line to the next, each time with other random shifts. That changes the given tables of Seebeck coefficients and conductivities by 5% or less, with a coefficient's size taken as at least 86 μV/K and at most 500. Any that it changes by over 5%, or doesn't give, is null, as is an axis's coefficient wherever its conductivity is. So is any mass or power factor that rests on one, or itself changes by over 10%, or whose best doping isn't settled.", "The undoped values hang on the gap, and the coefficient above all on the assumption that electrons and holes have the same relaxation time. At 900 K they hold only for a perfect crystal, since a real one's defects can outnumber so few carriers. At 300 and 600 K so few carriers cross the gap that they aren't given."]}, "run_times": {"this_property": ["r²SCAN single point (18 atoms, 24 k-points): 25 s on 4 vCPUs (AMD EPYC).", "r²SCAN single point (18 atoms, 120 k-points): 16 s on 16 vCPUs (AMD EPYC).", "r²SCAN single point with band energies (18 atoms, 24 k-points, bands at 48 k-points): 19 s on 16 vCPUs (AMD EPYC).", "r²SCAN single point with band energies (18 atoms, 24 k-points, bands at 8 k-points): 29 s on 4 vCPUs (AMD EPYC).", "r²SCAN+SOC single point with band energies, 6 runs (18 atoms, 24 k-points): from 24 s (bands at 23 k-points) to 3.0 min (bands at 72 k-points) on 16 vCPUs, summing to 7.1 min.", "Gaussian-process model of a hybrid's correction to the bands, 3 runs: 2 s each on 4 vCPUs (AMD EPYC), summing to 6 s.", "HSE06+SOC single point with band energies, 3 runs (18 atoms, 10 k-points, light settings): from 3.6 min (bands at 9 k-points) to 4.4 min (bands at 12 k-points) on 32 vCPUs (Intel Xeon), summing to 12 min.", "r²SCAN+SOC single point with band energies, 2 runs (18 atoms, 24 k-points): 2.0 min (bands at 66 k-points) and 3.5 min (bands at 67 k-points) on 16 vCPUs (Intel Xeon).", "BoltzTraP2, band interpolation and Boltzmann transport, 3 runs (18 atoms, 28 bands): from 14 s (241 irreducible k-points) to 15 s (280 irreducible k-points) on 4 vCPUs (Intel Xeon), summing to 44 s.", "Together these used 10 vCPU-hours."]}}